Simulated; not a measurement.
{"formula": "MnFe3Rh12", "space_group": "P4/mmm", "property": "magnetic ground state among collinear orders", "method": {"name": "r²SCAN", "program": "dft", "known_error": "On metals of V to Ni other than oxides and halides in our tests, it told rightly whether a magnet has a net moment or is an antiferromagnet in 82 of 96, made strong magnets' net moments 14% too large on average, and gave moments to 13 of 22 that have no magnetic order. Its competing phases and elements may have used any of our builds. Put on one zero, their energies agreed within 0.13 meV per atom in nine of ten, but about one magnetic run in fifty ended in another state."}, "notes": ["The moments are spins alone, and a site's is that within a sphere whose radius is about 0.4 of its atom's shortest bond.", "A label such as Fe1 counts that element's sites, in the structure's order.", "Moments that are too large can reverse the polarisation's sign, as they do in iron.", "r²SCAN puts the magnetic metals Cr, Fe and Co too low in energy beside many of their compounds, so one that has been made can seem unstable, most of all where that element is among its competing phases.", "In our tests r²SCAN made most magnetic metals' net moments too large, a few by over half. A weak moment can be several times too large, and even a large one may not be real."], "caution": "Some of these results are doubtful; see the notes after them.", "values": {"magnetic_order": "ferrimagnetic", "kind_of_order_is_decided_in_this_method": true, "net_moment_μB_per_formula_unit": 9.07, "magnetisation_T": 0.49, "site_moments_μB": {"Mn": -3.76, "Fe1": 3.38, "Fe2": 3.36, "Rh1": 0.05, "Rh2": 0.3, "Rh3": 0.36, "Rh4": 0.2, "Rh5": 0.35}, "spin_polarisation_at_fermi_level_percent": -20, "list_of_orders": [{"order": "the ground state's order (spins opposed in none of the Fe1–Fe2 pairs at 3.77 Å, none of the Mn–Mn pairs at 3.78 Å and all of the Fe2–Mn pairs at 3.80 Å)", "energy_meV_per_magnetic_atom": -83}, {"order": "spins opposed in all of the Fe1–Fe2 pairs at 3.77 Å, none of the Mn–Mn pairs at 3.78 Å and all of the Fe2–Mn pairs at 3.80 Å", "energy_meV_per_magnetic_atom": -67}, {"order": "spins opposed in half of the Fe1–Fe2 pairs at 3.77 Å, none of the Mn–Mn pairs at 3.78 Å and half of the Fe2–Mn pairs at 3.80 Å", "energy_meV_per_magnetic_atom": -50}, {"order": "parallel spins", "energy_meV_per_magnetic_atom": 0}]}, "structure": {"cell": {"a": 3.785, "c": 15.146}, "sites": [["Mn", "1a", 0, 0, 0], ["Fe", "1b", 0, 0, 0.5], ["Fe", "2g", 0, 0, 0.251], ["Rh", "1c", 0.5, 0.5, 0], ["Rh", "1d", 0.5, 0.5, 0.5], ["Rh", "2h", 0.5, 0.5, 0.2507], ["Rh", "4i", 0, 0.5, 0.1273], ["Rh", "4i", 0, 0.5, 0.3755]], "relaxed_in": "r²SCAN", "starting_structure": "a calculated one from the Alexandria database"}, "ground_state": {"method": "r²SCAN", "program": "dft", "energy_above_hull_meV_per_atom": 21}, "notes_on_the_results": {"notes": ["By their coarse meshes of k-points, the list's energies can be several meV off.", "The polarisation is averaged over about 0.1 eV, and is negative since it favours the minority spin.", "Spins are parallel out to 3.78 Å, and opposed in all of the Fe2–Mn pairs at 3.80 Å and in none of the Fe1–Fe2 pairs at 5.34 Å.", "This is the lowest state found from 14 collinear starts. The list's distances and energies, per Mn or Fe atom, are from rougher runs with fewer k-points, on the structure relaxed from parallel spins. With the full k-points, and relaxed only where that promised a gain, this state lies 78 meV per Mn or Fe atom below parallel spins. Relaxing this order promised next to no gain, so its structure is the one to which the parallel start relaxed. The list leaves out further states, from −48 up."]}}